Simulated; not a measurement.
{"formula": "Li2SnSe3·7H2O", "space_group": "P-1", "property": "electric field gradients and quadrupole couplings", "method": {"name": "r²SCAN+rVV10", "program": "dft", "known_error": "In our tests on 74 crystals, 83 quadrupole couplings of various elements lay typically 10% from the measured ones, and within 25% four times in five, though small ones can be far off."}, "notes": ["The gradients are for atoms at rest. Vzz is the tensor's principal value of largest size. A coupling is the size of eQVzz/h, for the isotope's tabulated quadrupole moment Q (Stone, IAEA, INDC(NDS)-0833, 2021). A site's number counts its element's sites in the structure's order.", "Spin–orbit coupling is left out, which can move the gradients at and beside Sn. In our tests it moved some heavy elements' by next to nothing, and Bi's in Bi₂Se₃ by over half.", "Our tests had no ²H. Where water or a CH₃, NH₃ or NH₄ group turns, a measured coupling is an average, and can be far smaller.", "The remaining notes are on the crystal's structure and ground state.", "In a crystal of molecules, the gap in r²SCAN+rVV10 was typically 35 to 45% narrower than by G₀W₀ in our tests."], "caution": "Some of these results are doubtful; see the notes after them.", "structure": {"cell": {"a": 7.186, "b": 9.456, "c": 10.47, "alpha": 77.21, "beta": 70.81, "gamma": 74.39}, "sites": [["Li", "2i", 0.06, 0.2595, 0.1321], ["Li", "2i", 0.3041, 0.9213, 0.7807], ["Sn", "2i", 0.4022, 0.6222, 0.3768], ["O", "2i", 0.0756, 0.3254, 0.94], ["O", "2i", 0.1067, 0.4184, 0.2021], ["O", "2i", 0.1092, 0.1012, 0.7925], ["O", "2i", 0.2053, 0.7601, 0.7502], ["O", "2i", 0.2532, 0.0726, 0.1369], ["O", "2i", 0.3633, 0.8757, 0.9548], ["O", "2i", 0.4464, 0.0962, 0.3618], ["H", "2i", 0.0132, 0.5873, 0.0951], ["H", "2i", 0.018, 0.4437, 0.2907], ["H", "2i", 0.0413, 0.1425, 0.7216], ["H", "2i", 0.0918, 0.1818, 0.8426], ["H", "2i", 0.2074, 0.3545, 0.905], ["H", "2i", 0.2366, 0.4406, 0.1939], ["H", "2i", 0.2267, 0.0103, 0.2268], ["H", "2i", 0.2058, 0.777, 0.6536], ["H", "2i", 0.3015, 0.6662, 0.7652], ["H", "2i", 0.2991, 0.9446, 0.0227], ["H", "2i", 0.3897, 0.0899, 0.1171], ["H", "2i", 0.362, 0.0231, 0.4026], ["H", "2i", 0.388, 0.7773, 0.0087], ["H", "2i", 0.3903, 0.1752, 0.4179], ["Se", "2i", 0.1478, 0.8497, 0.438], ["Se", "2i", 0.2787, 0.3981, 0.5477], ["Se", "2i", 0.4918, 0.446, 0.8572]], "relaxed_in": "r²SCAN+rVV10", "starting_structure": "a measured one from the Crystallography Open Database"}, "values": {"sites": {"Li1": {"Vzz_1e21_V_per_m2": 0.054, "asymmetry": 0.37, "Vzz_axis": "at 28° to its shortest bond (to O)", "isotope": "7Li", "quadrupole_coupling_size_MHz": 0.052, "highest_NQR_line_MHz": 0.027}, "Li2": {"Vzz_1e21_V_per_m2": -0.103, "asymmetry": 0.62, "Vzz_axis": "at 34° to its shortest bond (to O)", "isotope": "7Li", "quadrupole_coupling_size_MHz": 0.099, "highest_NQR_line_MHz": 0.053}, "Sn": {"Vzz_1e21_V_per_m2": -12.9, "asymmetry": 0.7}, "O1": {"Vzz_1e21_V_per_m2": -12.7, "asymmetry": 0.83, "isotope": "17O", "quadrupole_coupling_size_MHz": 7.89, "highest_NQR_line_MHz": 2.14}, "O2": {"Vzz_1e21_V_per_m2": -13.7, "asymmetry": 0.83, "isotope": "17O", "quadrupole_coupling_size_MHz": 8.48, "highest_NQR_line_MHz": 2.31}, "O3": {"Vzz_1e21_V_per_m2": -14.3, "asymmetry": 0.8, "isotope": "17O", "quadrupole_coupling_size_MHz": 8.86, "highest_NQR_line_MHz": 2.42}, "O4": {"Vzz_1e21_V_per_m2": -13.4, "asymmetry": 0.84, "isotope": "17O", "quadrupole_coupling_size_MHz": 8.3, "highest_NQR_line_MHz": 2.25}, "O5": {"Vzz_1e21_V_per_m2": -12.3, "asymmetry": 0.9, "isotope": "17O", "quadrupole_coupling_size_MHz": 7.64, "highest_NQR_line_MHz": 2.05}, "O6": {"Vzz_1e21_V_per_m2": -13.0, "asymmetry": 0.82, "isotope": "17O", "quadrupole_coupling_size_MHz": 8.06, "highest_NQR_line_MHz": 2.2}, "O7": {"Vzz_1e21_V_per_m2": -15.2, "asymmetry": 0.75, "isotope": "17O", "quadrupole_coupling_size_MHz": 9.39, "highest_NQR_line_MHz": 2.59}, "H1": {"Vzz_1e21_V_per_m2": 3.47, "asymmetry": 0.11, "isotope": "2H", "quadrupole_coupling_size_MHz": 0.24, "highest_NQR_line_MHz": 0.186}, "H2": {"Vzz_1e21_V_per_m2": 3.83, "asymmetry": 0.12, "isotope": "2H", "quadrupole_coupling_size_MHz": 0.264, "highest_NQR_line_MHz": 0.206}, "H3": {"Vzz_1e21_V_per_m2": 3.82, "asymmetry": 0.13, "isotope": "2H", "quadrupole_coupling_size_MHz": 0.264, "highest_NQR_line_MHz": 0.206}, "H4": {"Vzz_1e21_V_per_m2": 3.55, "asymmetry": 0.14, "isotope": "2H", "quadrupole_coupling_size_MHz": 0.245, "highest_NQR_line_MHz": 0.193}, "H5": {"Vzz_1e21_V_per_m2": 3.35, "asymmetry": 0.12, "isotope": "2H", "quadrupole_coupling_size_MHz": 0.231, "highest_NQR_line_MHz": 0.18}, "H6": {"Vzz_1e21_V_per_m2": 3.45, "asymmetry": 0.13, "isotope": "2H", "quadrupole_coupling_size_MHz": 0.239, "highest_NQR_line_MHz": 0.187}, "H7": {"Vzz_1e21_V_per_m2": 3.48, "asymmetry": 0.1, "isotope": "2H", "quadrupole_coupling_size_MHz": 0.24, "highest_NQR_line_MHz": 0.186}, "H8": {"Vzz_1e21_V_per_m2": 3.34, "asymmetry": 0.12, "isotope": "2H", "quadrupole_coupling_size_MHz": 0.231, "highest_NQR_line_MHz": 0.18}, "H9": {"Vzz_1e21_V_per_m2": 3.4, "asymmetry": 0.11, "isotope": "2H", "quadrupole_coupling_size_MHz": 0.235, "highest_NQR_line_MHz": 0.183}, "H10": {"Vzz_1e21_V_per_m2": 3.25, "asymmetry": 0.14, "isotope": "2H", "quadrupole_coupling_size_MHz": 0.225, "highest_NQR_line_MHz": 0.176}, "H11": {"Vzz_1e21_V_per_m2": 3.23, "asymmetry": 0.11, "isotope": "2H", "quadrupole_coupling_size_MHz": 0.223, "highest_NQR_line_MHz": 0.174}, "H12": {"Vzz_1e21_V_per_m2": 3.74, "asymmetry": 0.13, "isotope": "2H", "quadrupole_coupling_size_MHz": 0.258, "highest_NQR_line_MHz": 0.202}, "H13": {"Vzz_1e21_V_per_m2": 3.59, "asymmetry": 0.11, "isotope": "2H", "quadrupole_coupling_size_MHz": 0.248, "highest_NQR_line_MHz": 0.193}, "H14": {"Vzz_1e21_V_per_m2": 3.98, "asymmetry": 0.13, "isotope": "2H", "quadrupole_coupling_size_MHz": 0.275, "highest_NQR_line_MHz": 0.215}, "Se1": {"Vzz_1e21_V_per_m2": 37.3, "asymmetry": 0.08}, "Se2": {"Vzz_1e21_V_per_m2": -29.2, "asymmetry": 0.24}, "Se3": {"Vzz_1e21_V_per_m2": 34.3, "asymmetry": 0.06}}}, "ground_state": {"method": "r²SCAN+rVV10", "program": "dft", "energy_above_hull_meV_per_atom": 0, "magnetic_order": "none"}, "notes_on_the_results": {"notes": ["Where the asymmetry is near 1, Vzz's sign and axis say little."]}, "run_times": {"this_property": ["r²SCAN+rVV10 single point with electric field gradients (54 atoms, 72 k-points): 29 s on 16 vCPUs (AMD EPYC)."]}}